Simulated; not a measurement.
{"formula": "Tl3Bi2CrSe6", "space_group": "C2/m", "property": "electric field gradients and quadrupole couplings", "method": {"name": "r²SCAN+rVV10", "program": "dft", "known_error": "In our tests on 74 crystals, none a known magnet or with a U, 83 quadrupole couplings lay typically 10% from the measured ones, but small ones can be far off, and in four salts with nearly degenerate d orbitals Fe's Mössbauer splittings were mostly 1.6 to 3 times too large."}, "notes": ["The gradients are for atoms at rest. Vzz is the tensor's principal value of largest size. A coupling is the size of eQVzz/h, for the isotope's tabulated quadrupole moment Q (Stone, IAEA, INDC(NDS)-0833, 2021, and for Bi arXiv:2503.19488). A site's number counts its element's sites in the structure's order. The gradients are calculated with harder PAW data than usual, which can change the gradients at elements other than Bi by about a tenth.", "Spin–orbit coupling is left out, which can move the gradients at and beside Tl and Bi. In our tests it moved some heavy elements' by next to nothing, and Bi's in Bi₂Se₃ by over half.", "The gradients are those of the magnetic state, whose order, uneven filling of the orbitals or slight distortion can give a site a gradient or an asymmetry that the structure's symmetry forbids. Where it makes a site's atoms differ, the largest is given. An NQR line leaves out the hyperfine field of that order, which would split it.", "The remaining notes are on the crystal's structure and ground state.", "Without spin–orbit coupling, the gap in r²SCAN+rVV10 of a compound of Pb, Bi or Po can be far wider than the real one, as it is in PbTe and Bi₂Te₃.", "With spin–orbit coupling a gap in r²SCAN+rVV10 is usually too narrow, so it needn't be nearer the real one than the gap without.", "r²SCAN+rVV10 can choose the wrong magnetic order, or give one to a crystal that really has none."], "caution": "Some of these results are doubtful; see the notes after them.", "values": {"sites": {"Tl1": {"Vzz_1e21_V_per_m2": -13.3, "asymmetry": 0.61}, "Tl2": {"Vzz_1e21_V_per_m2": -9.85, "asymmetry": 0.25}, "Bi": {"Vzz_1e21_V_per_m2": 3.17, "asymmetry": 0.32, "Vzz_axis": "at 54° to its shortest bond (to Se)", "isotope": "209Bi", "quadrupole_coupling_size_MHz": 32.4, "highest_NQR_line_MHz": 5.35}, "Cr": {"Vzz_1e21_V_per_m2": 1.2, "asymmetry": 0.1, "isotope": "53Cr", "quadrupole_coupling_size_MHz": 4.35, "highest_NQR_line_MHz": 2.18}, "Se1": {"Vzz_1e21_V_per_m2": 3.05, "asymmetry": 0.88}, "Se2": {"Vzz_1e21_V_per_m2": -5.12, "asymmetry": 0.31}}}, "structure": {"cell": {"a": 7.112, "b": 12.224, "c": 7.895, "beta": 107.1}, "sites": [["Tl", "2a", 0, 0, 0], ["Tl", "4g", 0, 0.3225, 0], ["Bi", "4h", 0, 0.166, 0.5], ["Cr", "2d", 0, 0.5, 0.5], ["Se", "4i", 0.2728, 0, 0.711], ["Se", "8j", 0.2141, 0.3511, 0.7]], "relaxed_in": "r²SCAN+rVV10", "starting_structure": "a calculated one from the Alexandria database"}, "ground_state": {"method": "r²SCAN+rVV10", "program": "dft", "energy_above_hull_meV_per_atom": 27, "magnetic_order": "ferromagnetic", "kind_of_order_is_decided_in_this_method": false}, "notes_on_the_results": {"notes": ["By Löwdin's projections, Bi's p orbital along the axis of Vzz holds 0.76 electrons, and the two across it 0.77 each on average. These counts move charge from anions to cations, so they compare only between sites with like neighbours, and to about 0.03 electron. In our tests an imbalance of under 0.2 electron followed the gradient poorly.", "Where the asymmetry is near 1, Vzz's sign and axis say little.", "The remaining notes are on the crystal's structure and ground state.", "The magnetic order is undecided, since the lowest states are too close to rank with confidence.", "The gap depends on the order: in r²SCAN+rVV10 and on the same k-points, another state, with opposed spins and no net moment, has a gap that is 0.22 eV wider."]}, "run_times": {"this_property": ["r²SCAN+rVV10 single point with electric field gradients (12 atoms, 192 k-points, spin-polarised, 800 eV cutoff): 2.8 min on 16 vCPUs (Intel Xeon).", "r²SCAN+rVV10 single point (12 atoms, 192 k-points, spin-polarised): 98 s on 16 vCPUs (Intel Xeon).", "Together these used 70 vCPU-minutes."]}}